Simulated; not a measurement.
{"formula": "Co(IO3)2", "space_group": "P2_1", "property": "magnetic ground state among collinear orders", "method": {"name": "r²SCAN", "program": "dft", "known_error": "On insulators without a U in our tests, it told rightly whether a magnet has a net moment or is an antiferromagnet in 124 of 135, missed measured ordered moments by 0.4 μB on average, and gave an order to 9 of 22 that really have none. Its competing phases and elements may have used one too. Put on one zero, their energies agreed within 0.13 meV per atom in nine of ten, but about one magnetic run in fifty ended in another state."}, "notes": ["The moments are spins alone, and a site's is that within a sphere whose radius is about 0.4 of its atom's shortest bond.", "A label such as O1 counts that element's sites, in the structure's order.", "The values with spin–orbit coupling rest on a further run, with no atom moved and the spins started along c. All the others leave it out."], "caution": "Some of these results are doubtful; see the notes after them.", "structure": {"cell": {"a": 5.505, "b": 5.097, "c": 9.442, "beta": 90.24}, "sites": [["Co", "2a", 0.2333, 0, 0.246], ["I", "2a", 0.2613, 0.4339, 0.5677], ["I", "2a", 0.2678, 0.9118, 0.9009], ["O", "2a", 0.0164, 0.7681, 0.376], ["O", "2a", 0.088, 0.7144, 0.7772], ["O", "2a", 0.1489, 0.7866, 0.0678], ["O", "2a", 0.3384, 0.2192, 0.4198], ["O", "2a", 0.4491, 0.2245, 0.1047], ["O", "2a", 0.4663, 0.2817, 0.6964]], "relaxed_in": "r²SCAN", "starting_structure": "a calculated one from the Materials Project"}, "values": {"magnetic_order": "ferromagnetic", "kind_of_order_is_decided_in_this_method": true, "net_moment_μB_per_formula_unit": 3.0, "magnetisation_T": 0.26, "site_moments_μB": {"Co": 2.56, "O1": 0.04, "O3": 0.04, "O6": 0.04}, "with_spin_orbit": {"sizes_of_spin_moments_μB": {"Co": 2.56}, "net_spin_moment_μB_per_formula_unit": 3.0}, "without_it_on_the_same_k_points": {"sizes_of_spin_moments_μB": {"Co": 2.56}, "net_spin_moment_μB_per_formula_unit": 3.0}, "list_of_orders": [{"order": "parallel spins", "energy_meV_per_magnetic_atom": 0}, {"order": "spins opposed in none of the Co–Co pairs at 5.10 Å, none at 5.50 Å, none at 5.88 Å and all at 6.02 Å", "energy_meV_per_magnetic_atom": 0.6}, {"order": "spins opposed in all of the Co–Co pairs at 5.10 Å, all at 5.50 Å, half at 5.88 Å and half at 6.02 Å", "energy_meV_per_magnetic_atom": 0.8}, {"order": "spins opposed in all of the Co–Co pairs at 5.10 Å, none at 5.50 Å, half at 5.88 Å and half at 6.02 Å", "energy_meV_per_magnetic_atom": 0.8}]}, "ground_state": {"method": "r²SCAN", "program": "dft", "energy_above_hull_meV_per_atom": 17}, "notes_on_the_results": {"notes": ["By their coarse meshes of k-points, the list's energies can be several meV off.", "The lowest orders that were compared lie within 1 meV per magnetic atom of each other, so in this method the crystal would order only below about 10 K, if at all, unless other pairs of spins couple more strongly.", "This is the lowest state found from 11 collinear starts. The list's distances and energies, per Co, are from rougher runs with fewer k-points, on the structure relaxed from parallel spins. With the full k-points, and relaxed only where that promised a gain, the best other state of short period lies 0.8 meV per Co higher. An order that turns over less often, as with two layers up and two down, lies closer to parallel spins, at +0.6 meV per Co with the full k-points, but isn't counted as the best other state. The list leaves out further states, from +0.9 up.", "Without a U, the gap in r²SCAN of a compound with moments on an open d shell can be several times too narrow."]}}